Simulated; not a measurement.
{"material": "amorphous SiO₂/largely crystalline HfO₂ with an oxide layer of 50% Dy and 50% Po", "family": "dipole layers between amorphous silica and largely crystalline hafnia", "design": {"dopant": "Dy", "codopant": "Po", "share": 50}, "added_cations_1e14_per_cm2": {"Dy": 3.63, "Po": 3.63}, "method": "Learned potentials made this structure. NEP89 quenched the two films, and PET-MAD relaxed them, and then, with every mass set to 25 u, melted the middle of the stack at 5000 K, held it at 3200 K for 4.5 ps, cooled it to 1400 K in 9 ps and then to 100 K, and relaxed it. r²SCAN in our DFT code at 500 eV (PAW, Γ point, dipole correction) then relaxed it for up to 12 steps, towards 0.12 eV/Å. Atoms tagged 0 stayed where the potentials put them, and those tagged 2 moved as one body. The undoped stacks' and crystalline oxides' values were calculated beforehand in our DFT code, with the same PAW files. A threshold shift is the vacuum step of a blank, which is the same stack with a layer of HfO₂, less this stack's. The learned potential is poor for open 4f shells, so it melted Y in place of Dy, and only the DFT relaxation tells the two apart. There Dy is trivalent, with its 4f electrons held in the core, so their levels are left out of the gap.", "check_against_measurements": "This method missed its check: for six elements, differences between mean shifts were 0.32 V off, where 0.25 was allowed and predicting no change gives 0.44. That supports a large change's direction, and not its size. The other quantities are unchecked. Measured with Dy alone, in other stacks: about −0.25 V from a 1 nm cap, of which an unknown share reached the interface (Van Elshocht et al., Journal of Vacuum Science and Technology B 27, 209, 2009). No measured shift was compared for Po.", "limits": "There is no silicon channel, gate metal or fixed charge, and the layer was put at the interface by hand. The potentials have no explicit long-range electrostatics. PET-MAD's energies favour large dipoles more than r²SCAN's do, so it probably exaggerates differences between layers. The slab's free faces can set its gap. The melt's height is fixed by an assumed volume for each oxide, which the added thickness mostly repeats.", "note": "This is one small glass. Its step scatters from glass to glass by 0.6 to 1.2 V, depending on the layer, so only the mean of many is a prediction. A state's shares are as our DFT code divides it among the atoms, and another division would give other shares.", "caution": "Some of these results are doubtful; see the notes after them.", "zero_of_the_shifts": "The blank only adds HfO₂ to HfO₂, which should shift nothing, yet its vacuum step lies 0.26 ± 0.05 V from that of the stack with no layer, for an unknown cause. So the zero of these shifts is unsure by about that much, and those from the blank were mostly more negative than the measured ones.", "threshold_shift_of_all_cells_V": {"mean": -0.681, "standard_error": 0.073, "cells": 126, "mean_from_the_stack_with_no_layer": -0.402}, "r2SCAN": {"vacuum_step_hafnia_less_silica_eV": -1.098, "slab_gap_eV": 2.87, "highest_filled_state_shares": {"O": 0.95, "Si": 0.0, "Hf": 0.04, "Dy": 0.0, "Po": 0.01}, "lowest_empty_state_shares": {"O": 0.48, "Si": 0.01, "Hf": 0.04, "Dy": 0.01, "Po": 0.45}, "threshold_shift_V": 0.007, "largest_force_left_eV_per_angstrom": 0.128, "dopants": {"Dy": {"effective_coordination_number": 5.46, "oxygen_bond_angstrom": 2.273, "share_of_its_oxygens_on_Si": 0.1, "share_of_its_oxygens_on_Hf": 0.81}, "Po": {"effective_coordination_number": 3.87, "oxygen_bond_angstrom": 2.099, "share_of_its_oxygens_on_Si": 0.33, "share_of_its_oxygens_on_Hf": 0.53}}, "Si_O_Si_bridges": 45, "oxygens_on_one_Si": 6, "O_O_bonds": 0}, "structure_from_the_learned_potentials": {"cell_angstrom": [10.5, 10.5, 29.0], "elements": "O O O Si O O Si Si O O O O O O Si O O Si Si O O O Si O O Si Si Si Si O O O Si Si O O O O O O O O O Si O Si O O O O O O Si Si Si O Si O Si O Si O O Si O Si Si O O O O O O O Hf Hf O O O Hf O O O Hf O Hf Hf O O O O Hf O Hf O O Hf O Hf O Hf O O Hf O Hf O O O O O O Hf O O O O Hf Hf Hf O O O O O Hf O Hf O O O Hf Hf Hf O O Hf O Hf O O O O O O O O O O O O Dy O Dy O O Po Dy Dy O O Po Po Po O O", "tags": "0101010001001100011110011111000000101000011100110011001110000000111100112121111221111222211111112111122221221222211122112221111212112112212211211111111111111111111111", "positions_angstrom": [[1.491, 1.993, 8.675], [2.326, 4.274, 10.075], [9.067, 2.102, 5.169], [5.898, 9.517, 10.661], [9.126, 8.83, 7.327], [3.286, 8.153, 12.607], [10.117, 4.784, 8.051], [3.852, 3.66, 6.338], [1.049, 8.034, 7.394], [5.229, 8.22, 10.028], [8.272, 7.332, 5.326], [5.706, 0.946, 7.896], [7.208, 2.137, 9.682], [0.287, 10.152, 8.878], [5.2, 6.271, 6.953], [8.322, 10.027, 5.132], [3.523, 3.583, 7.898], [0.822, 0.917, 9.698], [2.045, 4.515, 11.658], [0.637, 3.731, 11.942], [9.204, 9.684, 11.425], [2.605, 4.09, 5.426], [10.39, 8.672, 8.329], [1.935, 0.405, 10.787], [9.064, 7.052, 12.078], [7.237, 2.579, 11.266], [7.996, 10.211, 12.364], [9.991, 3.408, 10.829], [1.323, 4.971, 5.8], [8.034, 4.657, 5.523], [4.728, 7.453, 5.947], [4.507, 6.543, 8.4], [7.152, 0.854, 8.647], [3.943, 8.838, 6.243], [2.669, 7.717, 9.991], [4.949, 4.838, 6.248], [10.09, 4.511, 9.629], [9.481, 3.463, 7.347], [6.614, 1.457, 5.45], [8.233, 0.871, 7.428], [0.058, 4.29, 5.061], [7.034, 10.05, 9.605], [3.205, 3.998, 12.685], [3.961, 7.891, 9.065], [1.112, 4.947, 7.428], [1.286, 8.006, 5.781], [10.165, 1.828, 10.415], [3.673, 2.174, 10.228], [4.82, 10.1, 5.816], [6.773, 6.34, 7.214], [8.521, 3.557, 11.468], [9.916, 7.811, 9.623], [9.26, 3.594, 5.73], [5.319, 1.043, 6.306], [2.746, 2.994, 9.169], [5.34, 5.035, 17.287], [3.412, 0.945, 11.263], [9.29, 6.03, 7.411], [9.034, 8.709, 5.702], [0.013, 8.662, 5.053], [8.076, 6.075, 6.33], [2.578, 8.879, 5.392], [1.52, 6.485, 5.303], [8.101, 0.973, 5.805], [8.526, 10.078, 13.903], [2.23, 7.616, 11.555], [9.843, 8.181, 11.212], [0.85, 8.433, 11.7], [3.565, 8.89, 7.822], [4.25, 2.17, 5.91], [4.702, 0.03, 10.971], [7.544, 1.224, 12.118], [7.018, 5.422, 23.241], [5.294, 3.585, 19.778], [4.306, 5.659, 23.341], [4.765, 9.238, 19.481], [2.838, 5.522, 17.987], [8.656, 3.319, 15.698], [8.343, 7.513, 19.053], [4.423, 1.756, 23.38], [8.33, 0.307, 23.383], [3.06, 8.67, 18.492], [8.009, 5.172, 17.44], [9.678, 9.093, 19.694], [6.954, 5.535, 14.499], [7.088, 7.349, 22.554], [1.524, 3.615, 21.772], [5.385, 7.372, 23.774], [0.104, 3.539, 23.36], [4.688, 9.738, 14.955], [3.283, 1.12, 12.874], [9.242, 5.723, 19.584], [6.054, 9.194, 17.824], [10.349, 8.017, 16.245], [8.42, 1.379, 21.028], [8.166, 8.172, 16.145], [9.681, 9.129, 23.176], [5.232, 7.087, 19.303], [1.73, 7.201, 18.565], [2.155, 0.241, 15.526], [9.1, 2.212, 19.302], [8.147, 8.107, 23.947], [8.433, 6.232, 21.41], [9.296, 5.158, 22.934], [5.813, 2.005, 21.947], [9.87, 4.751, 16.443], [2.837, 2.165, 22.298], [5.016, 5.446, 21.526], [7.485, 2.436, 18.118], [2.452, 5.071, 22.778], [3.101, 0.048, 23.54], [8.605, 9.062, 21.465], [6.508, 3.927, 21.792], [0.642, 8.712, 14.392], [6.045, 0.419, 19.895], [3.77, 0.59, 18.788], [10.38, 6.818, 23.42], [4.296, 8.985, 23.01], [3.613, 4.725, 16.253], [1.667, 3.409, 18.216], [4.754, 3.706, 23.855], [5.614, 0.066, 23.5], [8.141, 3.346, 22.839], [3.853, 6.065, 14.779], [0.255, 7.267, 20.101], [4.221, 5.367, 19.564], [2.693, 6.559, 20.351], [9.508, 1.85, 22.717], [1.814, 7.495, 16.372], [0.328, 0.401, 23.328], [3.514, 9.61, 21.206], [6.898, 3.654, 16.506], [6.95, 0.166, 21.874], [5.267, 1.886, 18.673], [2.472, 3.851, 19.985], [2.999, 7.399, 23.236], [1.81, 0.269, 21.807], [3.471, 2.894, 17.362], [1.416, 6.876, 22.029], [5.921, 8.82, 21.607], [0.388, 2.014, 21.17], [0.121, 5.093, 21.3], [0.958, 8.845, 22.143], [8.801, 0.133, 18.684], [5.954, 3.313, 11.915], [5.08, 3.686, 14.906], [1.35, 4.193, 16.305], [5.836, 1.653, 16.614], [0.879, 10.213, 20.053], [1.841, 6.08, 11.892], [9.96, 10.295, 16.154], [3.053, 8.19, 14.712], [10.139, 4.037, 18.572], [7.552, 10.419, 16.895], [6.714, 9.229, 12.06], [9.705, 6.293, 15.021], [5.072, 4.839, 13.193], [6.725, 7.067, 17.661], [1.798, 0.002, 17.981], [0.576, 1.788, 18.291], [0.358, 8.806, 18.015], [0.154, 0.153, 14.326], [3.993, 1.093, 14.892], [8.092, 7.161, 14.036], [8.084, 3.99, 20.261], [10.397, 6.356, 17.652]]}, "structure_after_r2SCAN": {"cell_angstrom": [10.5, 10.5, 29.0], "elements": "O O O Si O O Si Si O O O O O O Si O O Si Si O O O Si O O Si Si Si Si O O O Si Si O O O O O O O O O Si O Si O O O O O O Si Si Si O Si O Si O Si O O Si O Si Si O O O O O O O Hf Hf O O O Hf O O O Hf O Hf Hf O O O O Hf O Hf O O Hf O Hf O Hf O O Hf O Hf O O O O O O Hf O O O O Hf Hf Hf O O O O O Hf O Hf O O O Hf Hf Hf O O Hf O Hf O O O O O O O O O O O O Dy O Dy O O Po Dy Dy O O Po Po Po O O", "tags": "0101010001001100011110011111000000101000011100110011001110000000111100112121111221111222211111112111122221221222211122112221111212112112212211211111111111111111111111", "positions_angstrom": [[1.491, 1.993, 8.675], [2.271, 4.29, 10.054], [9.067, 2.102, 5.169], [5.907, 9.515, 10.612], [9.126, 8.83, 7.327], [3.328, 8.094, 12.475], [10.117, 4.784, 8.051], [3.852, 3.66, 6.338], [1.049, 8.034, 7.394], [5.226, 8.226, 9.985], [8.272, 7.332, 5.326], [5.706, 0.946, 7.896], [7.268, 2.135, 9.643], [0.294, 10.145, 8.896], [5.2, 6.271, 6.953], [8.322, 10.027, 5.132], [3.523, 3.583, 7.898], [0.837, 0.918, 9.701], [1.972, 4.559, 11.628], [0.597, 3.742, 11.95], [9.185, 9.657, 11.537], [2.605, 4.09, 5.426], [10.39, 8.672, 8.329], [1.975, 0.445, 10.772], [9.169, 7.009, 11.998], [7.246, 2.521, 11.228], [7.915, 10.164, 12.423], [9.97, 3.393, 10.83], [1.323, 4.971, 5.8], [8.034, 4.657, 5.523], [4.728, 7.453, 5.947], [4.507, 6.543, 8.4], [7.152, 0.854, 8.647], [3.943, 8.838, 6.243], [2.652, 7.653, 9.919], [4.949, 4.838, 6.248], [10.053, 4.5, 9.629], [9.481, 3.463, 7.347], [6.614, 1.457, 5.45], [8.233, 0.871, 7.428], [0.058, 4.29, 5.061], [7.073, 10.037, 9.585], [3.15, 4.096, 12.647], [3.956, 7.888, 9.043], [1.112, 4.947, 7.428], [1.286, 8.006, 5.781], [10.172, 1.817, 10.42], [3.694, 2.23, 10.184], [4.82, 10.1, 5.816], [6.773, 6.34, 7.214], [8.506, 3.516, 11.493], [9.876, 7.815, 9.598], [9.26, 3.594, 5.73], [5.319, 1.043, 6.306], [2.725, 3.014, 9.155], [5.348, 4.73, 16.964], [3.47, 0.988, 11.2], [9.29, 6.03, 7.411], [9.034, 8.709, 5.702], [0.013, 8.662, 5.053], [8.076, 6.075, 6.33], [2.578, 8.879, 5.392], [1.52, 6.485, 5.303], [8.101, 0.973, 5.805], [8.367, 10.064, 13.965], [2.202, 7.617, 11.472], [9.863, 8.203, 11.179], [0.89, 8.544, 11.54], [3.565, 8.89, 7.822], [4.25, 2.17, 5.91], [4.734, 0.066, 10.833], [7.485, 1.17, 12.09], [7.104, 5.092, 22.792], [5.398, 3.244, 19.373], [4.392, 5.329, 22.892], [4.855, 8.927, 18.995], [2.857, 5.173, 17.614], [8.732, 2.966, 15.296], [8.441, 7.19, 18.586], [4.508, 1.426, 22.931], [8.416, -0.022, 22.934], [3.161, 8.324, 17.991], [8.08, 4.85, 17.019], [9.728, 8.766, 19.245], [6.997, 5.066, 14.346], [7.173, 7.02, 22.105], [1.61, 3.285, 21.323], [5.47, 7.042, 23.325], [0.19, 3.21, 22.911], [4.828, 9.659, 14.766], [3.439, 1.186, 12.793], [9.338, 5.379, 19.153], [6.178, 8.877, 17.356], [10.442, 7.632, 15.874], [8.502, 1.043, 20.577], [8.228, 7.801, 15.665], [9.766, 8.8, 22.727], [5.304, 6.792, 18.88], [1.816, 6.866, 18.185], [2.176, -0.134, 15.214], [9.186, 1.864, 18.862], [8.232, 7.778, 23.498], [8.519, 5.902, 20.961], [9.382, 4.829, 22.486], [5.899, 1.676, 21.498], [9.947, 4.378, 16.035], [2.922, 1.836, 21.85], [5.102, 5.116, 21.077], [7.53, 2.07, 17.684], [2.538, 4.742, 22.329], [3.186, -0.282, 23.091], [8.691, 8.733, 21.016], [6.594, 3.598, 21.344], [0.631, 8.437, 14.07], [6.126, 0.098, 19.454], [3.929, 0.264, 18.163], [10.465, 6.489, 22.971], [4.381, 8.656, 22.561], [3.592, 4.533, 15.842], [1.759, 3.09, 17.795], [4.839, 3.377, 23.406], [5.7, -0.263, 23.052], [8.227, 3.016, 22.39], [4.172, 6.028, 14.596], [0.33, 6.942, 19.686], [4.33, 5.028, 19.126], [2.793, 6.24, 19.921], [9.593, 1.521, 22.268], [1.874, 7.066, 15.938], [0.414, 0.072, 22.879], [3.609, 9.324, 20.722], [6.954, 3.434, 16.024], [7.036, -0.164, 21.426], [5.446, 1.575, 18.264], [2.592, 3.501, 19.546], [3.085, 7.07, 22.787], [1.895, -0.06, 21.358], [3.536, 2.622, 16.866], [1.502, 6.547, 21.58], [6.006, 8.49, 21.158], [0.457, 1.705, 20.702], [0.208, 4.754, 20.836], [1.044, 8.516, 21.694], [8.868, -0.201, 18.239], [5.914, 3.23, 11.761], [5.018, 3.45, 14.554], [1.438, 3.888, 15.85], [5.941, 1.42, 16.094], [0.941, 9.894, 19.613], [1.702, 6.121, 11.83], [10.047, 9.975, 15.925], [3.234, 8.094, 14.575], [10.221, 3.691, 18.116], [7.655, 10.164, 16.361], [6.667, 9.178, 12.02], [9.736, 5.923, 14.632], [5.112, 4.748, 12.976], [6.78, 6.748, 17.268], [1.856, -0.331, 17.603], [0.674, 1.47, 17.848], [0.472, 8.432, 17.611], [0.269, -0.12, 14.146], [4.092, 0.99, 14.822], [8.068, 6.769, 13.81], [8.193, 3.647, 19.804], [10.478, 5.992, 17.25]]}, "notes_on_the_results": {"known_limit": "Where our DFT code holds a lanthanide's 4f shell in the core, it uses pslibrary's PAW files with an added f projector. That projector was set by agreement with VASP, so a repeat in VASP isn't wholly independent. "}, "run_times": ["melt and quench of 2 cells with the learned potential PET-MAD, 64 runs (166 atoms): 2,064 to 7,037 s each on 4 vCPUs (AMD EPYC, Intel Xeon).", "r²SCAN relaxation in our DFT code, 128 runs (166 atoms): 518 to 2,985 s each on 16 vCPUs (AMD EPYC, Intel Xeon).", "HSE06 single point in our DFT code, 4 runs (166 atoms): 875 to 1,582 s each on 16 vCPUs (AMD EPYC, Intel Xeon)."]}